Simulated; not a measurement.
{"formula": "BaRhH3", "space_group": "C222_1", "property": "electric field gradients and quadrupole couplings", "method": {"name": "r²SCAN", "program": "dft", "known_error": "In our tests on 74 crystals, 83 quadrupole couplings of various elements lay typically 10% from the measured ones, and within 25% four times in five, though small ones can be far off."}, "notes": ["The gradients are for atoms at rest. Vzz is the tensor's principal value of largest size. A coupling is the size of eQVzz/h, for the isotope's tabulated quadrupole moment Q (Stone, IAEA, INDC(NDS)-0833, 2021). A site's number counts its element's sites in the structure's order.", "Our tests had no ²H."], "structure": {"cell": {"a": 4.419, "b": 13.102, "c": 5.049}, "sites": [["Ba", "4b", 0, 0.1269, 0.25], ["Rh", "4b", 0, 0.4094, 0.25], ["H", "4a", 0.5289, 0, 0], ["H", "8c", 0.0045, 0.3191, 0.0314]], "relaxed_in": "r²SCAN", "starting_structure": "a calculated one from the Alexandria database"}, "values": {"sites": {"Ba": {"Vzz_1e21_V_per_m2": -7.74, "asymmetry": 0.1, "Vzz_axis": "at 29° to the line to its nearest atom, an H", "isotope": "137Ba", "quadrupole_coupling_size_MHz": 44.2, "highest_NQR_line_MHz": 22.1}, "Rh": {"Vzz_1e21_V_per_m2": 11.5, "asymmetry": 0.22}, "H1": {"Vzz_1e21_V_per_m2": 1.62, "asymmetry": 0.03, "isotope": "2H", "quadrupole_coupling_size_MHz": 0.112, "highest_NQR_line_MHz": 0.085}, "H2": {"Vzz_1e21_V_per_m2": 1.14, "asymmetry": 0.03, "isotope": "2H", "quadrupole_coupling_size_MHz": 0.079, "highest_NQR_line_MHz": 0.059}}}, "ground_state": {"method": "r²SCAN", "program": "dft", "energy_above_hull_meV_per_atom": 25, "magnetic_order": "none"}, "notes_on_the_results": {"notes": ["Among the atoms of Ba, Vzz lies along 2 different directions.", "The remaining notes are on the crystal's structure and ground state.", "At its size, the gap in r²SCAN is typically 20 to 40% too narrow, by our tests, and can be under half the real one."]}, "run_times": {"this_property": ["r²SCAN single point with electric field gradients (10 atoms, 240 k-points): 10 s on 4 vCPUs (Intel Xeon)."]}}